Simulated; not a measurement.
{"formula": "Ca2In3Ge2", "space_group": "Cmmm", "property": "Bader charges", "method": {"name": "r²SCAN, with Bader's analysis of the density", "program": "our DFT code", "known_error": "In our tests on over 100 crystals, our DFT code's and VASP's mean charges of an element differed by 0.01 e in the median, and by about 0.3 e at most, in perchlorates, where our DFT code's match a calculation with all the electrons."}, "notes": ["A Bader charge is not an oxidation state: in a salt it's usually smaller, and in an alloy it also counts how the atoms share the space.", "Our own script averages the atoms' charges, and gives any maximum of the density on a bond between two like atoms of a non-metal or metalloid to those atoms.", "Electrons between the atoms, as in an electride, count as an atom's unless the density has a maximum there."], "values": {"mean_charges_e": {"Ca": 1.36, "In": -0.23, "Ge": -1.01}, "mean_basin_volumes_Å3": {"Ca": 14.9, "In": 30.4, "Ge": 28.1}}, "structure": {"cell": {"a": 3.926, "b": 20.443, "c": 4.417}, "sites": [["Ca", "4i", 0, 0.1686, 0], ["In", "2a", 0, 0, 0], ["In", "4j", 0, 0.427, 0.5], ["Ge", "4j", 0, 0.2884, 0.5]], "relaxed_in": "r²SCAN", "starting_structure": "a calculated one from the Alexandria database"}, "ground_state": {"method": "r²SCAN", "program": "our DFT code", "energy_above_hull_meV_per_atom": 81, "magnetic_order": "none"}, "run_times": {"this_property": ["Our DFT code, r²SCAN single point with Bader charges (7 atoms, 560 k-points): 22 s on 4 vCPUs (AMD EPYC)."]}}